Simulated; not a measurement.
{"formula": "InAsO4·H2O", "space_group": "P-1", "property": "phonon spectrum", "method": {"name": "harmonic phonons by finite displacements in r²SCAN", "program": "The DFT code for the forces and phonopy 4.13 for the interpolation, with our own scripts for the force constants and sums", "known_error": "In our tests of r²SCAN on insulators without moments, the highest optical frequency at Γ, without any longitudinal shift, was typically 1.3% from the measured one (91 crystals) and the entropy at 298 K 1.2% (62), with nine in ten within about 6 and 4%, but one soft polar mode was 30% too low."}, "notes": ["The force constants are from frozen waves at 8 distinct wavevectors, on a superlattice that is at least 11 Å across.", "The LO–TO splitting is from Born charges and ε∞ found by perturbation theory with r²SCAN.", "The optical frequencies at Γ are without the shift of the longitudinal modes.", "The sums over the modes are given whether or not the crystal survives to each temperature, and leave out anharmonicity and thermal expansion.", "An instability between the calculated wavevectors could be missed, as could a weak one to a uniform strain.", "The Debye temperature is that of a Debye spectrum with the same mean frequency, and can lie far from the usual one, which rests on the sound waves.", "The dispersion's lines are in the reciprocal axes of the conventional cell, and run from Γ up to the wave that doubles the primitive cell. A point with * is interpolated, which is least sure for the lowest branches, and can make a real mode imaginary. At ζ = 0 the longitudinal modes have their shift for that direction.", "Wavevectors q are in the reciprocal axes of the conventional cell.", "The remaining notes are on the crystal's structure and ground state.", "The gap in r²SCAN is typically 20 to 30% too narrow, by our tests."], "structure": {"cell": {"a": 5.522, "b": 5.707, "c": 6.715, "alpha": 98.67, "beta": 94.57, "gamma": 107.32}, "sites": [["In", "2i", 0.1328, 0.2271, 0.219], ["H", "2i", 0.3927, 0.8622, 0.2608], ["H", "2i", 0.428, 0.8834, 0.7905], ["As", "2i", 0.2367, 0.3795, 0.7432], ["O", "2i", 0.0557, 0.262, 0.5194], ["O", "2i", 0.1453, 0.1522, 0.889], ["O", "2i", 0.1831, 0.6417, 0.8548], ["O", "2i", 0.4177, 0.0416, 0.2703], ["O", "2i", 0.4459, 0.5661, 0.2607]], "relaxed_in": "r²SCAN", "starting_structure": "a measured one from the Crystallography Open Database"}, "values": {"has_imaginary_modes": false, "highest_frequency_cm-1": 3435, "optical_frequencies_at_gamma_cm-1": [69, 74, 115, 117, 130, 132, 141, 156, 174, 193, 194, 205, 213, 222, 233, 257, 297, 305, 317, 322, 335, 357, 392, 403, 414, 420, 428, 443, 457, 480, 487, 559, 581, 621, 703, 728, 778, 808, 809, 839, 842, 864, 871, 904, 916, 1628, 1632, 3356, 3356, 3385, 3385], "highest_longitudinal_frequency_at_gamma_cm-1": 3435, "frequencies_at_zone_boundary_cm-1": {"q = (0, 0, 1/2)": [42, 49, 55, 77, 102, 106, 134, 135, 142, 155, 155, 174, 191, 192, 211, 217, 225, 240, 249, 282, 294, 298, 314, 339, 386, 389, 398, 416, 417, 422, 447, 457, 484, 507, 571, 571, 649, 708, 767, 777, 809, 810, 836, 843, 867, 874, 902, 964, 1630, 1631, 3353, 3360, 3385, 3385], "q = (1/2, 0, 0)": [55, 74, 79, 104, 109, 119, 123, 134, 143, 147, 159, 181, 183, 188, 197, 200, 221, 237, 259, 278, 298, 300, 324, 337, 376, 378, 410, 413, 424, 443, 455, 459, 488, 518, 559, 576, 634, 700, 733, 780, 821, 829, 830, 848, 880, 891, 913, 916, 1629, 1630, 3356, 3370, 3387, 3394], "q = (1/2, 1/2, 0)": [60, 72, 72, 102, 117, 122, 123, 132, 137, 150, 161, 169, 183, 185, 215, 224, 241, 245, 272, 274, 305, 309, 320, 332, 364, 376, 399, 413, 425, 443, 450, 482, 495, 498, 559, 576, 624, 702, 735, 790, 821, 823, 839, 855, 863, 871, 906, 910, 1637, 1643, 3360, 3362, 3395, 3406], "q = (0, 1/2, 0)": [71, 72, 73, 97, 120, 121, 128, 132, 144, 160, 168, 175, 177, 180, 190, 199, 252, 255, 268, 279, 302, 306, 309, 331, 364, 386, 407, 408, 431, 432, 447, 466, 505, 508, 562, 577, 631, 704, 757, 788, 809, 824, 825, 853, 862, 872, 905, 929, 1630, 1639, 3357, 3361, 3399, 3425], "q = (1/2, 1/2, 1/2)": [78, 92, 107, 107, 111, 116, 120, 130, 135, 159, 166, 182, 183, 191, 207, 231, 235, 246, 268, 271, 286, 307, 314, 320, 366, 375, 402, 407, 424, 437, 464, 467, 496, 498, 567, 572, 636, 701, 739, 784, 826, 828, 837, 847, 863, 863, 910, 920, 1636, 1642, 3354, 3366, 3398, 3400], "q = (0, 1/2, 1/2)": [83, 89, 102, 104, 121, 123, 124, 144, 149, 155, 167, 176, 177, 182, 192, 210, 246, 248, 269, 276, 280, 294, 302, 334, 377, 389, 409, 410, 415, 435, 458, 458, 489, 513, 568, 573, 639, 708, 727, 800, 810, 824, 845, 852, 859, 873, 912, 924, 1630, 1638, 3352, 3364, 3407, 3410], "q = (1/2, 0, 1/2)": [86, 91, 97, 99, 117, 119, 137, 139, 143, 150, 163, 164, 178, 187, 195, 198, 232, 236, 257, 282, 283, 290, 317, 334, 371, 382, 398, 420, 424, 447, 452, 456, 487, 518, 566, 569, 639, 697, 731, 779, 819, 824, 840, 847, 877, 879, 919, 926, 1628, 1631, 3355, 3367, 3387, 3392]}, "dispersion_cm-1": {"(ζ, 0, 0)": {"ζ = 0": [0, 0, 0, 69, 74, 115, 117, 130, 132, 141, 157, 174, 193, 198, 213, 218, 233, 235, 257, 297, 305, 322, 328, 335, 357, 392, 403, 414, 428, 437, 443, 458, 487, 511, 559, 581, 636, 703, 734, 778, 809, 835, 839, 860, 864, 885, 904, 931, 1628, 1632, 3356, 3372, 3385, 3394], "ζ = 1/4*": [35, 49, 68, 80, 104, 112, 122, 131, 136, 147, 152, 168, 185, 193, 211, 215, 230, 236, 257, 289, 295, 311, 326, 338, 363, 388, 404, 419, 424, 439, 448, 459, 488, 515, 559, 578, 635, 701, 733, 779, 817, 828, 835, 854, 872, 888, 908, 926, 1629, 1631, 3356, 3371, 3386, 3394], "ζ = 1/2": [55, 74, 79, 104, 109, 119, 123, 134, 143, 147, 159, 181, 183, 188, 197, 200, 221, 237, 259, 278, 298, 300, 324, 337, 376, 378, 410, 413, 424, 443, 455, 459, 488, 518, 559, 576, 634, 700, 733, 780, 821, 829, 830, 848, 880, 891, 913, 916, 1629, 1630, 3356, 3370, 3387, 3394]}, "(0, ζ, 0)": {"ζ = 0": [0, 0, 0, 69, 74, 117, 122, 132, 141, 141, 156, 174, 193, 205, 207, 213, 225, 233, 258, 297, 306, 322, 323, 335, 370, 392, 409, 414, 421, 428, 443, 464, 487, 518, 559, 581, 632, 703, 762, 778, 809, 814, 839, 857, 864, 880, 904, 930, 1628, 1642, 3356, 3357, 3385, 3432], "ζ = 1/4*": [39, 47, 79, 85, 91, 121, 130, 136, 140, 151, 157, 167, 184, 190, 197, 212, 234, 246, 265, 289, 302, 315, 319, 333, 367, 388, 406, 412, 428, 437, 438, 465, 493, 516, 561, 579, 632, 704, 760, 783, 808, 818, 834, 856, 861, 877, 905, 930, 1629, 1641, 3356, 3359, 3392, 3429], "ζ = 1/2": [71, 72, 73, 97, 120, 121, 128, 132, 144, 160, 168, 175, 177, 180, 190, 199, 252, 255, 268, 279, 302, 306, 309, 331, 364, 386, 407, 408, 431, 432, 447, 466, 505, 508, 562, 577, 631, 704, 757, 788, 809, 824, 825, 853, 862, 872, 905, 929, 1630, 1639, 3357, 3361, 3399, 3425]}, "(0, 0, ζ)": {"ζ = 0": [0, 0, 0, 69, 74, 117, 117, 132, 132, 141, 174, 174, 193, 194, 211, 213, 224, 233, 257, 297, 306, 318, 322, 335, 371, 392, 404, 414, 426, 428, 443, 458, 487, 494, 571, 581, 646, 703, 765, 778, 809, 809, 839, 843, 864, 872, 904, 964, 1628, 1632, 3356, 3357, 3385, 3385], "ζ = 1/4*": [26, 28, 63, 71, 78, 104, 133, 135, 138, 144, 166, 174, 188, 194, 212, 217, 226, 235, 255, 290, 299, 309, 316, 338, 378, 391, 400, 416, 419, 427, 445, 458, 484, 502, 570, 576, 648, 706, 766, 778, 809, 810, 837, 843, 866, 873, 903, 964, 1629, 1632, 3354, 3359, 3385, 3385], "ζ = 1/2": [42, 49, 55, 77, 102, 106, 134, 135, 142, 155, 155, 174, 191, 192, 211, 217, 225, 240, 249, 282, 294, 298, 314, 339, 386, 389, 398, 416, 417, 422, 447, 457, 484, 507, 571, 571, 649, 708, 767, 777, 809, 810, 836, 843, 867, 874, 902, 964, 1630, 1631, 3353, 3360, 3385, 3385]}}, "density_of_states": {"bin_width_cm-1": 200, "percent_of_modes": [27, 22, 18, 7, 15, 0, 0, 0, 4, 0, 0, 0, 0, 0, 0, 0, 6, 1]}, "mean_frequency_cm-1": 676, "mean_frequency_by_element_cm-1": {"In": 166, "H": 1657, "As": 332, "O": 455}, "debye_temperature_of_the_mean_frequency_K": 1297, "widest_gap_cm-1": 1707, "branch_groups": [{"branches": 24, "range_cm-1": [0, 341], "kinetic_energy_percent": {"O": 58, "In": 23, "As": 17}}, {"branches": 10, "range_cm-1": [357, 524], "kinetic_energy_percent": {"O": 83}}, {"branches": 2, "range_cm-1": [558, 581], "kinetic_energy_percent": {"H": 86, "O": 12}}, {"branches": 1, "range_cm-1": [621, 669], "kinetic_energy_percent": {"H": 85, "O": 14}}, {"branches": 1, "range_cm-1": [697, 708], "kinetic_energy_percent": {"H": 86, "O": 12}}, {"branches": 8, "range_cm-1": [726, 894], "kinetic_energy_percent": {"O": 66, "H": 24}}, {"branches": 2, "range_cm-1": [902, 967], "kinetic_energy_percent": {"O": 83, "As": 12}}, {"branches": 2, "range_cm-1": [1628, 1645], "kinetic_energy_percent": {"H": 93}}, {"branches": 4, "range_cm-1": [3352, 3435], "kinetic_energy_percent": {"H": 94}}], "zero_point_energy_meV_per_atom": 125.8, "vibrational_free_energy_meV_per_atom": {"50 K": 126, "100 K": 124, "200 K": 116, "298 K": 102, "600 K": 28, "1000 K": -118}, "vibrational_entropy_J_per_K_mol_atoms": {"50 K": 1.2, "100 K": 4.4, "200 K": 11.0, "298 K": 16.7, "600 K": 29.4, "1000 K": 40.3}, "isochoric_heat_capacity_J_per_K_mol_atoms": {"50 K": 2.7, "100 K": 6.8, "200 K": 12.4, "298 K": 15.8, "600 K": 20.3, "1000 K": 22.2}, "isochoric_specific_heat_at_298_K_J_per_g_K": 0.524, "mean_on_site_force_constant_N_per_m": {"In": 269, "H": 251, "As": 787, "O": 329}, "rms_displacement_along_one_axis_at_298_K_Å": {"In": 0.08, "H": 0.176, "As": 0.074, "O": 0.105}, "rms_displacement_along_one_axis_at_0_K_Å": {"In": 0.035, "H": 0.141, "As": 0.035, "O": 0.062}, "rms_displacement_by_axis_at_298_K_Å": {"In": {"a": 0.08, "b": 0.082, "c": 0.079}, "H": {"a": 0.145, "b": 0.146, "c": 0.22}, "As": {"a": 0.076, "b": 0.071, "c": 0.074}, "O": {"a": 0.099, "b": 0.097, "c": 0.117}}}, "ground_state": {"method": "r²SCAN", "program": "dft", "energy_above_hull_meV_per_atom": 0, "magnetic_order": "none"}, "notes_on_the_results": {"notes": ["The zone's boundary is listed only where a wave doubles the cell. The softest mode there has 51% of its kinetic energy on In, 26% on O and 22% on As."]}, "run_times": {"this_property": ["r²SCAN single point, 244 runs: from 5 s (18 atoms, 96 k-points) to 19 s (36 atoms, 48 k-points) on 16 vCPUs (AMD EPYC), summing to 55 min.", "r²SCAN DFPT permittivity and Born charges with their ground state (18 atoms, 48 k-points, further k-points of its own for the field's response): 24 s on 16 vCPUs (AMD EPYC).", "phonopy, phonon spectrum and thermal properties from given force constants (18 atoms): 8 s on 4 vCPUs (AMD EPYC).", "phonopy, phonon density of states from given force constants (18 atoms): 4 s on 4 vCPUs (AMD EPYC).", "phonopy, phonon dispersion from given force constants (18 atoms): 2 s on 4 vCPUs (AMD EPYC).", "Together these used 15 vCPU-hours."]}}